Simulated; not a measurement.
{"formula": "Y2Ir5Zn5", "space_group": "Pmmm", "property": "optical response and colour of a metal", "method": {"name": "r²SCAN", "program": "dft", "known_error": "In our tests on 21 metals, its reflectance near 633 nm missed the measured one by 4 percentage points in the median, but by 19 to 28 in copper, TiN and AuAl₂, and in an earlier test by 38 in VN."}, "notes": ["The spectrum is that of independent particles, without local fields or spin–orbit coupling. The free electrons' damping isn't calculated, but taken as 0.1 eV. The transitions between bands are smeared by 0.1 eV, and their lifetimes, which would smooth peaks and dips, are left out.", "A reflectance is a flat surface's at normal incidence, and the colour is that of its mirror reflection in daylight. They and ε are means over polarisations. The film is free-standing and has that mean ε, and the sunlight is AM1.5G. The sphere is far smaller than the wavelength, and a value for a range is a mean over photon energy.", "The lowest plasmon is taken as the first energy at which ε₁ rises through zero with an ε₂ under 2, or under 5 if that zero is sharp. The strongest peak of energy loss can lie far higher. Over 8 eV ε₁ often grazes zero, so the plasmon can be many eV wide, and another zero could have counted. Its energy hasn't been tested against measurement."], "values": {"unscreened_plasma_energy_of_free_electrons_eV": 4.41, "least_unscreened_plasma_energy_over_polarisations_eV": 2.81, "polarisation_of_plasmon_and_onset": "along a", "lowest_plasmon_eV": 14.66, "interband_onset_eV": null, "reflectance_percent": {"450 nm": 54, "550 nm": 58, "633 nm": 62, "650 nm": 62}, "permittivity_at_633_nm": {"ε1": -7.6, "ε2": 18}, "interband_ε2": {"0.5 eV": 64, "0.75 eV": 52, "1 eV": 40, "1.25 eV": 33, "1.5 eV": 28, "2 eV": 18, "3 eV": 10, "5 eV": 7.3}, "plasmonic_quality_−ε1/ε2_at_633_nm": 0.41, "colour_CIELAB": {"L*": 81, "a*": 1, "b*": 5, "C*": 5}, "sunlight_absorbed_by_an_opaque_piece_percent": 36, "daylight_through_a_10_nm_film_percent": 26, "width_of_hyperbolic_range_eV": 0.0, "absorption_of_a_small_sphere_in_water_um2_per_um3": {"400 to 700 nm": 19, "700 to 1350 nm": 4.5}, "mean_interband_ε2_from_800_to_2500_nm": 41}, "structure": {"cell": {"a": 4.014, "b": 5.52, "c": 9.003}, "sites": [["Y", "1a", 0, 0, 0], ["Y", "1g", 0, 0.5, 0.5], ["Ir", "1d", 0.5, 0, 0.5], ["Ir", "4v", 0.5, 0.2542, 0.2484], ["Zn", "1f", 0.5, 0.5, 0], ["Zn", "2q", 0, 0, 0.329], ["Zn", "2r", 0, 0.5, 0.1695]], "relaxed_in": "r²SCAN", "starting_structure": "a calculated one from the Alexandria database"}, "ground_state": {"method": "r²SCAN", "program": "dft", "energy_above_hull_meV_per_atom": 76, "magnetic_order": "none"}, "notes_on_the_results": {"notes": ["The free electrons' plasma energy is 4.41 eV (6.1 along a, 2.8 along b and 3.6 along c). The plasmon is given for light polarised along a, where the crystal conducts best. That polarisation's ε₁ first rises through zero at 7.11 eV, but with an ε₂ of 3.3 that is too damped to count as a plasmon. With such a loss a zero counts only if its width is under a fifth of its energy, and this one's width is 6.67 eV. The lowest zero that is sharp, or has little loss, is the plasmon at 14.66 eV.", "For light polarised along a, the ε₂ of the transitions between bands is already over 1 at 0.3 eV, the lowest energy that is looked at, so no onset is given. A clear window, in which it stays under 1 just above the plasmon, is looked for only where the plasmon lies under 5 eV.", "At 633 nm, by axis, ε is −12 + 19i along a, −8.0 + 18i along b and −2.8 + 19i along c. Depending on the polarisation, it reflects 67% along a, 62% along b and 55% along c, a contrast of 12 points.", "The absorption of a small sphere of it in water has no strong, clear peak between 0.5 and 5 eV, but rises to 59 μm² per μm³ by 5 eV. The sphere's plasmon needs ε₁ near −3.5 and a small ε₂.", "From 3.73 eV to 7.18 eV, ε₁ is negative for one polarisation and positive for another, and that is the widest of several such stretches. But to count as hyperbolic it has to be larger in size than ε₂ in both, and no such range is 0.05 eV wide. Within that stretch it comes nearest at 4.32 eV, where ε is −2.5 + 6.5i along a, 2.3 + 6.7i along b and 0.45 + 7.6i along c."]}, "run_times": {"this_property": ["r²SCAN single point with independent-particle optics (12 atoms, 288 k-points, 144-point k-mesh for the optics, 182 bands, k·p interpolation between the k-points): 2.3 min on 4 vCPUs (AMD EPYC)."]}}